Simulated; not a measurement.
{"formula": "Na3P3O9·6H2O", "space_group": "P-1", "property": "refractive index and optical absorption", "method": {"name": "r²SCAN+rVV10 by independent particles, moved to HSE06's gap, without excitons, local fields, phonons or spin–orbit coupling", "program": "dft", "known_error": "In our tests on 54 crystals with direct gaps over 1.2 eV, it missed the refractive index measured below the gap by 3% on average, while Abbe numbers were about a quarter too high, and absorption near the edge was often only half the measured."}, "notes": ["Local fields would lower the index and the absorption most for light polarised perpendicular to its layers. In our tests on four layered semiconductors, that index less the one within the layers was 0.2 to 0.6 too high, so a large birefringence may be half the real one, and a small one many times too small or of the wrong sign.", "The onsets share the error of HSE06's gap. In our tests on 19 crystals other than halides to which it gave over 6 eV, HSE06 missed the measured gap, mostly an edge of absorption, by 0.65 eV on average, and was usually too narrow.", "The remaining notes are on the crystal's structure and ground state.", "A real form can lie above another if it is made at high pressure or temperature. DFT can also misrank two forms, as r²SCAN puts rutile above anatase, and hcp Co above bcc.", "The gap in r²SCAN+rVV10 is typically 20 to 30% too narrow, by our tests."], "values": {"refractive_index_at_long_wavelengths": 1.47, "electronic_permittivity": 2.15, "refractive_index_at_589_nm": 1.47, "refractive_index_at_589_nm_by_polarisation": {"at 16° from c": 1.47, "at 50° from b": 1.47, "at 43° from b": 1.48}, "birefringence_at_long_wavelengths": 0.017, "birefringence_at_589_nm": 0.017, "abbe_number": 85, "onset_of_direct_absorption_at_1_per_μm_eV": 7.58, "onset_above_band_gap_eV": 0.47, "onset_of_direct_absorption_at_10_per_μm_eV": 9.05, "direct_absorption_at_589_nm_per_μm": 0, "efficiency_of_an_ideal_solar_cell_0.5_μm_thick_by_direct_absorption_percent": 0.0}, "measured": ["Measured on NaH2PO4(H2O) (Pna21): refractive index 1.46.", "Measured on NaH2PO4(H2O)1 (Pna21): refractive index 1.4852 (at 589 nm, anisotropic crystal).", "Measured on NaH2PO4(H2O) (orthorhombic, Pna21): refractive index 1.4852 (at 589 nm).", "Measured on NaPO3(H2O)2 (triclinic): size of the birefringence 0.009 (at 589 nm)."], "structure": {"cell": {"a": 7.723, "b": 9.338, "c": 10.631, "alpha": 66.86, "beta": 73.89, "gamma": 88.47}, "sites": [["Na", "2i", 0.1171, 0.4075, 0.4246], ["Na", "2i", 0.1423, 0.5725, 0.0696], ["Na", "2i", 0.1531, 0.7588, 0.699], ["H", "2i", 0.0029, 1.0018, 0.7595], ["H", "2i", 0.0703, 0.0975, 0.514], ["H", "2i", 0.1795, 0.1137, 0.6735], ["H", "2i", 0.1922, 0.7179, 0.2827], ["H", "2i", 0.2029, 0.1514, 0.3631], ["H", "2i", 0.245, 0.909, 0.0695], ["H", "2i", 0.2434, 0.7149, 0.4163], ["H", "2i", 0.37, 0.0823, 0.209], ["H", "2i", 0.3805, 0.7874, 0.0532], ["H", "2i", 0.4187, 0.905, 0.4131], ["H", "2i", 0.5007, 0.7463, 0.4684], ["H", "2i", 0.4921, 0.8177, 0.7668], ["P", "2i", 0.2073, 0.2432, 0.008], ["P", "2i", 0.2379, 0.3883, 0.7064], ["P", "2i", 0.4686, 0.5092, 0.8193], ["O", "2i", 0.0616, 0.3285, 0.0639], ["O", "2i", 0.083, 0.1675, 0.4147], ["O", "2i", 0.0957, 0.4981, 0.7128], ["O", "2i", 0.1208, 0.0139, 0.6908], ["O", "2i", 0.1541, 0.6723, 0.3871], ["O", "2i", 0.1945, 0.2408, 0.8606], ["O", "2i", 0.2282, 0.0797, 0.1018], ["O", "2i", 0.2529, 0.7991, 0.0844], ["O", "2i", 0.2741, 0.3208, 0.5972], ["O", "2i", 0.334, 0.4659, 0.2102], ["O", "2i", 0.3494, 0.6303, 0.8429], ["O", "2i", 0.3891, 0.7966, 0.4842], ["O", "2i", 0.4015, 0.3418, 0.9565], ["O", "2i", 0.4181, 0.0915, 0.2816], ["O", "2i", 0.4284, 0.4647, 0.6971]], "relaxed_in": "r²SCAN+rVV10", "starting_structure": "a calculated one from the Materials Project"}, "ground_state": {"method": "r²SCAN+rVV10", "program": "dft", "energy_above_hull_meV_per_atom": 27, "magnetic_order": "none"}, "notes_on_the_results": {"notes": ["Every transition is moved up by 1.41 eV, which makes the least direct gap 7.14 eV, as in HSE06. The band gap in HSE06 is 7.11 eV, and without phonons nothing is absorbed between the two.", "The transition across r²SCAN+rVV10's least direct gap, at Γ, is weak: its Kane energy 2|p|²/m is 0.19 eV, as a mean over polarisations. The first transition at that point whose mean Kane energy is 1 eV or more lies 1.37 eV higher.", "Direct absorption that is under 1 per μm, but can still matter in a thick piece, begins at the least direct gap of 7.14 eV.", "Some polarisation reaches 1 per μm at 7.42 eV, and at 7.94 eV all of them do, a spread of 0.52 eV. The first polarisation lies at 30° from c and the last at 42° from a, 78° apart.", "Up to 14 eV, the mean ε₂, smoothed by 0.1 eV, has a peak of 2.1 at 11.1 eV.", "The remaining notes are on the crystal's structure and ground state.", "Another structure of this formula, one from the Materials Project in space group Pna2_1, lies 24 meV per atom below the crystal."]}, "run_times": {"this_property": ["HSE06 single point with band energies (66 atoms, 12 k-points, bands at 7 k-points): 43 s on 32 vCPUs (AMD EPYC).", "r²SCAN+rVV10 single point with independent-particle optics (66 atoms, 36 k-points, 316 bands, k·p interpolation between the k-points): 75 s on 16 vCPUs (AMD EPYC).", "r²SCAN+rVV10 single point with independent-particle optics (66 atoms, 36 k-points, 1 k-point for the optics, 116 empty bands): 52 s on 16 vCPUs (AMD EPYC).", "Together these used 57 vCPU-minutes."]}}